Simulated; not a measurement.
{"formula": "Ba2ThRuO6", "space_group": "C2/m", "property": "magnetic ordering temperature, exchange couplings and magnons", "method": {"name": "r²SCAN linear response, with a classical Monte Carlo", "program": "The DFT code and UppASD 6.0.2"}, "notes": ["These values belong to the calculated collinear order, which may well not be the real one, and another order would have others.", "The spins are turned slightly, with all the electrons free to relax, and the energy is mapped on E = −Σ J e·e over pairs of unit vectors, so a positive J favours parallel spins.", "The magnons are from linear spin-wave theory without anisotropy.", "The Curie–Weiss temperature is much rougher than an ordering temperature, and can have the wrong sign where couplings compete.", "A coupling's neighbours are the number of such pairs that an atom of its first site has, on average.", "With the same couplings, quantum spins S would have mean-field and Curie–Weiss temperatures (S + 1)/S times as large as these classical ones.", "An element's sites are numbered as they come in the structure.", "The values leave out spin–orbit coupling.", "The remaining notes are on the crystal's structure and ground state.", "The magnetic orders were compared without spin–orbit coupling, which is strong on Ru, and can change which is lowest.", "r²SCAN can choose the wrong magnetic order, or give one to a crystal that really has none."], "caution": "The crystal's structure or ground state is in some doubt; see the notes after the results.", "structure": {"cell": {"a": 10.369, "b": 6.053, "c": 6.078, "beta": 125.44}, "sites": [["Ba", "4i", 0.2486, 0, 0.745], ["Th", "2a", 0, 0, 0], ["Ru", "2d", 0, 0.5, 0.5], ["O", "4i", 0.2706, 0, 0.2312], ["O", "8j", 0.0201, 0.2625, 0.2843]], "relaxed_in": "r²SCAN", "starting_structure": "a calculated one from the Alexandria database"}, "values": {"neel_temperature_K": 86, "mean_field_temperature_K": 110, "curie_weiss_temperature_K": -90, "model_keeps_the_order": true, "magnon_bandwidth_meV": 31, "fastest_magnon_speed_km_per_s": 17, "slowest_magnon_speed_km_per_s": 13, "mean_spins_with_what_they_induce_μB": {"Ru": 1.93}, "chief_couplings": [{"pair": "Ru–Ru", "distance_Å": 6.0, "neighbours": 4, "spins": "opposed", "J_meV": -3.16}, {"pair": "Ru–Ru", "distance_Å": 6.04, "neighbours": 4, "spins": "opposed", "J_meV": -3.31}, {"pair": "Ru–Ru", "distance_Å": 6.05, "neighbours": 2, "spins": "parallel", "J_meV": 0.5}, {"pair": "Ru–Ru", "distance_Å": 6.08, "neighbours": 2, "spins": "parallel", "J_meV": 0.35}, {"pair": "Ru–Ru", "distance_Å": 8.45, "neighbours": 2, "spins": "parallel", "J_meV": 0.2}, {"pair": "Ru–Ru", "distance_Å": 8.58, "neighbours": 4, "spins": "parallel", "J_meV": 0.18}]}, "ground_state": {"method": "r²SCAN", "program": "dft", "energy_above_hull_meV_per_atom": 46, "magnetic_order": "antiferromagnetic", "kind_of_order_is_decided_in_this_method": null}, "notes_on_the_results": {"notes": ["In this calculation it is an insulator, with a gap of 0.36 eV. That is judged on a k-mesh, between whose points so narrow a gap may close. The moment on O1 (0.12 μB) counts as induced, and not as a spin. Induced moments are by Hirshfeld's partitioning.", "All of one atom's couplings add up to: Ru +28.3 meV. In such a sum each counts as positive where it favours this order. The model fades them out between 7 and 14 Å, and each sum is of the faded ones, though the chief couplings are given whole. In the model, parallel spins lie 26 meV per spin above this order, with the structure held.", "In the model this order is stable against every small turn, so no spiral, canting or other order lies lower.", "The response is on a k-mesh of 96 points, with a smearing of 0.05 eV.", "Moments on 4d and 5d elements, here Ru, often shrink when they're turned far, which this model leaves out.", "The remaining notes are on the crystal's structure and ground state.", "Whether the kind of order is decided isn't given, since it didn't pass our checks.", "The crystal's relaxation began in space group Fm-3m with 10 atoms in the primitive cell, and didn't keep that symmetry.", "Against the structure on which the magnetic orders were first compared, the lowest one's relaxation strains the crystal by up to 1.3% and shifts atoms by up to 0.23 Å.", "Without a U, the gap in r²SCAN of a compound with moments on an open d shell can be several times too narrow."]}, "run_times": {"this_property": ["r²SCAN single point (20 atoms, 60 k-points, spin-polarised, light settings): 11 s on 16 vCPUs (Intel Xeon).", "r²SCAN single point with exchange couplings (20 atoms, 96 k-points, spin-polarised): 1.8 min on 16 vCPUs (Intel Xeon).", "UppASD, classical Heisenberg Monte Carlo temperature scan with the model's ground state and spin waves (2 spins and 78 couplings per cell, supercells of some thousands of spins): 90 s on 2 vCPUs (AMD EPYC).", "Together these used 34 vCPU-minutes."]}}